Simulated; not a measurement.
{"reaction": "Mo(MeCp)(CO)2(NO) + H2 → MoH(CO)2(NO) + MeCpH", "what": "Exchange of MeCp in dicarbonyl(methylcyclopentadienyl)(nitrosyl)molybdenum with H2, in the gas", "ligands": {"MeCp": "methylcyclopentadienyl", "CO": "carbonyl", "NO": "nitrosyl"}, "about": "Each species is calculated as one uncharged molecule in vacuum, in its lowest form found, whatever its form in a real solid, liquid or vapour. Molecules are chosen to fill series, and some have never been made.", "method": {"program": "The DFT code, in Gaussian basis sets, with all electrons and scalar relativity (X2C).", "structures": "Shapes, conformers and spins were searched with the learned potential OrbMol-v2. The lowest few of each spin were then relaxed in PBE0-D3(BJ), which also gave the harmonic vibrations. That used x2c-TZVPPall on C and H, and the energies' basis on other atoms.", "energies": "Single points on those structures, each with a search for lower electronic states, in x2c-TZVPPall (quadruple zeta from K on) with added diffuse functions, and with no counterpoise correction. Open shells are unrestricted, and so is a singlet where that lowers it. Each species has the spin that is lowest in ωB97M-V, which is the main method. ωB97M(2) is a double hybrid. Its second-order term can fail badly for a partly filled d shell, above all in the first row.", "CCSD(T)": "On restricted Hartree–Fock orbitals, in x2c-TZVPPall, plus MP2's change on going to x2c-QZVPPall with added diffuse functions. Hf to Hg instead have cc-pwCVTZ-PP and cc-pwCVQZ-PP, with core potentials. The valence is correlated, with any shells just under it, and the rest is frozen. It isn't extrapolated to a complete basis.", "thermal_terms": "An ideal gas at 1 bar, of rigid rotors with PBE0-D3(BJ)'s unscaled harmonic vibrations. The entropy of modes under about 100 cm⁻¹ is damped by Grimme's formula. Only one conformer counts, so entropies and free energies of floppy molecules are rough. All the methods share these terms, and the spin–orbit shift.", "charges_and_bond_orders": "Intrinsic charges and spin populations come from the DFT code's own form of intrinsic atomic orbitals, and bond orders are Wiberg–Mayer indices in similar orbitals.", "spin_orbit_coupling": "Its shift is that of self-consistent two-component PBE0, in a triple-zeta basis with spin–orbit core potentials on heavy atoms. A light degenerate radical has its first-order lowering instead, and a free F, Cl or Br atom has its hydride's shift plus that lowering (an atom's from the DFT code's built-in PBE atom)."}, "check_against_measurements": "This reaction counts as unchecked, as the check had too few cases like it. On 30 measured exchange enthalpies (nearly all the mean, per ligand, of replacing all of a centre's halides, methyls or hydrides with HF or water), ωB97M-V is off by a mean of 5 kJ/mol (11%), and passes the marks that were set beforehand.", "check_of_the_search": "Of 139 random reactions that were searched again, with 2.5 times the effort and other random starts, 0 of 263 species and 2 of 32 saddles came out over 4 kJ/mol lower. The largest fall in a barrier was 41 kJ/mol (13%). The reaction enthalpies moved by a mean of 0.1 kJ/mol (0.04%). That leaves out 1 whose repeat hadn't ended.", "products_less_reactants": {"enthalpy_at_298_K_kJ_per_mol": {"ωB97M-V": 306.7, "PBE0-D3(BJ)": 304.3, "r²SCAN-D4": 308.0, "ωB97M(2)": 333.4, "CCSD(T)": 320.6}, "agreement": "The 5 values agree on its sign. They span 29 kJ/mol, or 9% of ωB97M-V's.", "its_parts_kJ_per_mol": {"ωB97M-V electronic energy": 299.8, "spin–orbit shift": -0.1, "PBE0-D3(BJ) zero-point energy": 12.3, "heating to 298 K": -5.3}, "PBE0-D3(BJ)_entropy_at_298_K_J_per_mol_K": 75, "ωB97M-V_Gibbs_energy_at_1_bar_kJ_per_mol": {"298 K": 284, "500 K": 268, "700 K": 253}, "D3(BJ)_dispersion's_part_of_PBE0's_value_kJ_per_mol": 16.6}, "barrier": {"path": "One step, in the reactant's spin, in which one molecule of the co-reactant binds to the centre, and passes a hydrogen to the leaving ligand's donor atom. No other mechanism was searched, and one may be faster. Oxidative addition followed by reductive elimination, a common path on a centre with d electrons to spare, wasn't searched.", "search": "It's the lowest found in 16 tries with the learned potential OrbMol-v2, refined in PBE0-D3(BJ). It was followed downhill to both sides in PBE0-D3(BJ) too.", "check_against_measurements": "This kind of step is unchecked, as the check had no such case. A check on 9 measured activation energies (of β-hydride elimination from alkyls of B, Al and Ga, and of the decay of SiH4, Si2H6 and GeH4) missed its marks, as only 5 gave a saddle in PBE0. With ωB97M-V added for such saddles, 9 of the same cases give one, and ωB97M-V is off by a mean of 10 kJ/mol (6.3%), and most on Si2H6, whose saddle lies under its products. Its changes between like molecules are 83% off, and too few are clear for a verdict.", "notes": ["In enthalpy the saddle lies below the separate products, so parting those takes more than this barrier."], "from_the_separate_reactants_to_the_saddle_without_tunnelling": {"enthalpy_at_298_K_kJ_per_mol": {"ωB97M-V": 245.8, "PBE0-D3(BJ)": 217.4, "r²SCAN-D4": 213.8, "ωB97M(2)": 247.0, "CCSD(T)": 245.5}, "agreement": "The 5 values agree on its sign. They span 33 kJ/mol, or 14% of ωB97M-V's.", "its_parts_kJ_per_mol": {"ωB97M-V electronic energy": 248.4, "spin–orbit shift": -0.1, "PBE0-D3(BJ) zero-point energy": 2.9, "heating to 298 K": -5.5}, "PBE0-D3(BJ)_entropy_at_298_K_J_per_mol_K": -105, "ωB97M-V_Gibbs_energy_at_1_bar_kJ_per_mol": {"298 K": 277, "500 K": 301, "700 K": 325}, "D3(BJ)_dispersion's_part_of_PBE0's_value_kJ_per_mol": -8.3}, "saddle_in_PBE0-D3(BJ)": {"imaginary_wavenumber_cm⁻¹": 1334, "breaking": [{"bond": "H–H", "length_Å": 1.175, "order": 0.3}, {"bond": "Mo–C", "length_Å": 3.005, "order": 0.04}], "forming": [{"bond": "C–H", "length_Å": 1.308, "order": 0.47}, {"bond": "Mo–H", "length_Å": 1.872, "order": 0.34}], "moving_hydrogen's_intrinsic_charge_e": 0.19, "centre's_intrinsic_charge_e": 0.55, "atoms_Å": "Mo 0.000 0.000 0.000; C 1.889 0.563 -2.269; C 2.503 1.399 -1.281; C 2.711 2.859 -1.425; C 2.642 0.648 -0.114; C 2.309 -0.716 -0.402; C 1.809 -0.787 -1.689; H 1.918 0.750 -3.335; H 3.253 3.095 -2.343; H 3.262 3.268 -0.579; H 1.746 3.374 -1.477; H 3.042 1.014 0.820; H 2.425 -1.547 0.278; H 1.520 -1.681 -2.220; C -1.594 -0.890 -0.677; O -2.527 -1.422 -1.073; C -1.222 1.243 0.916; O -1.936 1.962 1.442; N -0.103 -1.085 1.442; O -0.356 -1.687 2.405; H -0.244 1.328 -1.297; H 0.709 0.982 -1.893"}}, "rates": {"method": "Transition-state theory for this one path, with no tunnelling or recrossing, for a free precursor molecule in 100 Pa of the co-reactant. It's capped where the step or its reverse would outrun the collisions of hard spheres 5 Å across. Oxidative addition followed by reductive elimination, a common path on a centre with d electrons to spare, wasn't searched. It's the forward rate alone, in the high-pressure limit, so a small molecule at a reactor's pressure can be far slower, and a surface far faster. The rates aren't checked against measurements, and an error of 10 kJ/mol changes one 8-fold at 300 °C. The methods share their entropies, whose error can be tenfold too, and isn't in the spread.", "200 °C": {"log10_of_the_rate_per_s": {"ωB97M-V": -23.1, "PBE0-D3(BJ)": -22.9, "r²SCAN-D4": -23.3, "ωB97M(2)": -26.1, "CCSD(T)": -24.7}, "spread_across_methods_in_powers_of_ten": 3.2, "in_ωB97M-V": {"set_by": "the products' parting", "ΔH_kJ_per_mol": 303, "log10_of_the_prefactor_of_exp(−ΔH/RT)_per_s": 10.3}}, "300 °C": {"log10_of_the_rate_per_s": {"ωB97M-V": -18.1, "PBE0-D3(BJ)": -17.1, "r²SCAN-D4": -17.4, "ωB97M(2)": -19.7, "CCSD(T)": -18.5}, "spread_across_methods_in_powers_of_ten": 2.6, "in_ωB97M-V": {"set_by": "the saddle", "ΔH_kJ_per_mol": 243, "log10_of_the_prefactor_of_exp(−ΔH/RT)_per_s": 4.0}}, "400 °C": {"log10_of_the_rate_per_s": {"ωB97M-V": -14.8, "PBE0-D3(BJ)": -13.0, "r²SCAN-D4": -13.3, "ωB97M(2)": -15.2, "CCSD(T)": -14.8}, "spread_across_methods_in_powers_of_ten": 2.3, "in_ωB97M-V": {"set_by": "the saddle", "ΔH_kJ_per_mol": 242, "log10_of_the_prefactor_of_exp(−ΔH/RT)_per_s": 4.0}}}, "species": [{"species": "Mo(MeCp)(CO)2(NO)", "name": "dicarbonyl(methylcyclopentadienyl)(nitrosyl)molybdenum", "formula": "C8H7MoNO3", "spin": "singlet", "spins_tried": ["singlet", "triplet", "quintet"], "starts_relaxed": {"by the learned potential": 38, "by DFT, until clearly higher": 10}, "in_PBE0-D3(BJ)": {"bonds_to_the_centre": [{"ligand": "MeCp", "count": 1, "binds": "by 5 of its 5 possible donor atoms", "distances_Å": {"Mo–C": [2.34, 2.347, 2.359, 2.37, 2.391]}, "sum_of_those_bonds'_orders": 1.09, "ligand's_intrinsic_charge_e": -0.3}, {"ligand": "CO", "count": 2, "distances_Å": {"Mo–C": 1.977}, "bond_order": 1.01, "relaxed_force_constant_N_per_m": 275, "ligand's_intrinsic_charge_e": -0.07}, {"ligand": "NO", "count": 1, "distances_Å": {"Mo–N": 1.8}, "bond_order": 1.51, "relaxed_force_constant_N_per_m": 521, "ligand's_intrinsic_charge_e": -0.15}], "angles_degrees": {"C–Mo–C": [89], "C–Mo–MeCp": [121, 122], "C–Mo–N": [91], "MeCp–Mo–N": [131]}, "centre's_charge_e": {"intrinsic": 0.6, "Bader": 1.43}, "dipole_moment_D": 4.11, "highest_filled_level_eV": -6.32, "orbital_gap_eV": 4.58, "zero_point_energy_kJ_per_mol": 361.5, "entropy_at_298_K_J_per_mol_K": 477, "strongest_harmonic_infrared_bands_[cm⁻¹,km/mol]": [[482, 64], [823, 49], [1827, 1363], [2046, 1156], [2111, 744]], "atoms_Å": "Mo 0.000 0.000 0.000; C 1.151 0.583 -1.975; C 1.854 1.204 -0.911; C 2.095 2.667 -0.748; C 2.362 0.174 -0.081; C 1.985 -1.079 -0.636; C 1.234 -0.830 -1.806; H 0.664 1.098 -2.788; H 3.009 2.955 -1.273; H 2.213 2.936 0.301; H 1.275 3.254 -1.161; H 2.952 0.322 0.811; H 2.228 -2.050 -0.232; H 0.820 -1.574 -2.467; C -1.750 -0.435 -0.810; O -2.747 -0.708 -1.301; C -0.787 1.676 0.693; O -1.202 2.665 1.091; N -0.439 -0.876 1.510; O -0.676 -1.463 2.484"}}, {"species": "H2", "name": "hydrogen", "formula": "H2", "smiles": "[H][H]", "spin": "singlet"}, {"species": "MoH(CO)2(NO)", "name": "dicarbonylhydrido(nitrosyl)molybdenum", "formula": "C2HMoNO3", "spin": "singlet", "spins_tried": ["singlet", "triplet", "quintet"], "starts_relaxed": {"by the learned potential": 30, "by DFT, until clearly higher": 20}, "in_PBE0-D3(BJ)": {"bonds_to_the_centre": [{"ligand": "H", "count": 1, "distances_Å": {"Mo–H": 1.668}, "bond_order": 0.89, "relaxed_force_constant_N_per_m": 222, "ligand's_intrinsic_charge_e": -0.13}, {"ligand": "CO", "count": 2, "distances_Å": {"Mo–C": 2.037}, "bond_order": 0.85, "relaxed_force_constant_N_per_m": 196, "ligand's_intrinsic_charge_e": -0.08}, {"ligand": "NO", "count": 1, "distances_Å": {"Mo–N": 1.748}, "bond_order": 1.8, "relaxed_force_constant_N_per_m": 617, "ligand's_intrinsic_charge_e": -0.09}], "angles_degrees": {"C–Mo–C": [166], "C–Mo–H": [83], "C–Mo–N": [90], "H–Mo–N": [93]}, "centre's_charge_e": {"intrinsic": 0.37, "Bader": 1.28}, "dipole_moment_D": 3.93, "highest_filled_level_eV": -6.33, "orbital_gap_eV": 3.57, "zero_point_energy_kJ_per_mol": 83.5, "entropy_at_298_K_J_per_mol_K": 369, "strongest_harmonic_infrared_bands_[cm⁻¹,km/mol]": [[389, 90], [1817, 1052], [1956, 110], [2065, 2445], [2148, 24]], "atoms_Å": "Mo 0.000 0.000 0.000; H -1.121 -1.167 -0.404; C 1.277 -1.248 -0.979; O 1.903 -2.060 -1.476; C -1.611 0.871 0.891; O -2.563 1.213 1.414; N 0.395 -0.791 1.508; O 0.650 -1.326 2.512"}}, {"species": "MeCpH", "name": "1-methylcyclopentadiene", "formula": "C6H8", "smiles": "CC1=CC=CC1", "spin": "singlet"}], "run_times": ["search over shapes, conformers and spins, with the learned potential OrbMol-v2, 4 runs (2 to 20 atoms): 10 to 182 s each on 4 vCPUs (AMD EPYC).", "PBE0-D3(BJ) relaxations and vibrations, in the DFT code (20 atoms): 2,057 s on 8 vCPUs (AMD EPYC).", "single points in four functionals, with PBE0's charges and bond orders, in the DFT code (20 atoms): 233 s on 8 vCPUs (AMD EPYC).", "PBE0-D3(BJ) relaxations and vibrations, in the DFT code, 3 runs (2 to 14 atoms): 3 to 2,895 s each on 4 vCPUs (AMD EPYC).", "single points in four functionals, with PBE0's charges and bond orders, in the DFT code, 3 runs (2 to 14 atoms): 10 to 130 s each on 4 vCPUs (AMD EPYC).", "PBE0 single points without and with spin–orbit coupling, in the DFT code, 2 runs (20 to 22 atoms): 16 to 19 s each on 8 vCPUs (AMD EPYC).", "CCSD(T) in a triple-zeta basis, and MP2 in a quadruple-zeta one, in the DFT code, 2 runs (20 to 22 atoms): 41 to 51 s each on one H200.", "PBE0 single points without and with spin–orbit coupling, in the DFT code, 3 runs (2 to 14 atoms): 3 to 9 s each on 4 vCPUs (AMD EPYC).", "CCSD(T) in a triple-zeta basis, and MP2 in a quadruple-zeta one, in the DFT code (2 atoms): 3 s on 4 vCPUs (AMD EPYC).", "CCSD(T) in a triple-zeta basis, and MP2 in a quadruple-zeta one, in the DFT code, 2 runs (8 to 14 atoms): 27 to 48 s each on 16 vCPUs (AMD EPYC).", "search for the saddle point, with the learned potential OrbMol-v2 (22 atoms): 404 s on 4 vCPUs (AMD EPYC).", "PBE0-D3(BJ) saddle search and vibrations, in the DFT code (22 atoms): 1,125 s on 16 vCPUs (AMD EPYC).", "single points in four functionals, with PBE0's charges and bond orders, in the DFT code (22 atoms): 140 s on 16 vCPUs (AMD EPYC)."]}